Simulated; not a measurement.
{"formula": "HfZrNiSi2", "space_group": "C2/m", "property": "electric field gradients and quadrupole couplings", "method": {"name": "r²SCAN", "program": "our DFT code", "known_error": "In our tests on 74 crystals, 83 quadrupole couplings of various elements lay typically 10% from the measured ones, and within 25% four times in five, though small ones can be far off."}, "notes": ["The gradients are for atoms at rest. Vzz is the tensor's principal value of largest size. A coupling is the size of eQVzz/h, for the isotope's tabulated quadrupole moment Q (Stone, IAEA, INDC(NDS)-0833, 2021). A site's number counts its element's sites in the structure's order.", "Spin–orbit coupling is left out, which can move the gradients at and beside Hf. In our tests it moved some heavy elements' by next to nothing, and Bi's in Bi₂Se₃ by over half.", "The gradient at Ni is less sure than the known error says. In our repeats of gradients over 0.3 × 10²¹ V/m² that passed our other checks, our DFT code's and VASP's sizes differed by over a quarter at 17 of 48 sites of Ni and 12 of 44 of Ir, against 4% of all others."], "caution": "Some of these results are doubtful; see the notes after them.", "structure": {"cell": {"a": 9.775, "b": 3.865, "c": 9.424, "beta": 117.89}, "sites": [["Hf", "4i", 0.0015, 0, 0.1746], ["Zr", "4i", 0.1901, 0, 0.6029], ["Ni", "4i", 0.2797, 0, 0.1416], ["Si", "4i", 0.3564, 0, 0.9348], ["Si", "4i", 0.4838, 0, 0.6201]], "relaxed_in": "r²SCAN", "starting_structure": "a calculated one from the Open Quantum Materials Database"}, "values": {"sites": {"Hf": {"Vzz_1e21_V_per_m2": -5.16, "asymmetry": 0.77, "Vzz_axis": "at 50° to its shortest bond (to Si)", "isotope": "177Hf", "quadrupole_coupling_size_MHz": 420, "highest_NQR_line_MHz": 84.4}, "Zr": {"Vzz_1e21_V_per_m2": 3.78, "asymmetry": 0.59, "isotope": "91Zr", "quadrupole_coupling_size_MHz": 16.1, "highest_NQR_line_MHz": 4.55}, "Ni": {"Vzz_1e21_V_per_m2": 2.0, "asymmetry": 0.3, "isotope": "61Ni", "quadrupole_coupling_size_MHz": 7.83, "highest_NQR_line_MHz": 3.97}, "Si1": {"Vzz_1e21_V_per_m2": 3.25, "asymmetry": 0.25}, "Si2": {"Vzz_1e21_V_per_m2": 2.43, "asymmetry": 0.23}}}, "ground_state": {"method": "r²SCAN", "program": "our DFT code", "energy_above_hull_meV_per_atom": 6, "magnetic_order": "none"}, "notes_on_the_results": {"notes": ["At Zr, Ni, Si1 and Si2, a coarser mesh of k-points may change the gradient by up to a quarter, or by 0.04 × 10²¹ V/m² where it is small."]}, "run_times": {"this_property": ["Our DFT code, r²SCAN single point with electric field gradients, 2 runs (10 atoms): 20 s (1,200 k-points) and 38 s (2,688 k-points) on 16 vCPUs (AMD EPYC)."]}}